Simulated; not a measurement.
{"formula": "SrCrO4", "space_group": "I4_1/a", "property": "point defect", "of": {"defect": "Cl on O's site"}, "method": {"name": "HSE06 supercell at one k-point, with the atoms held where r²SCAN left them after a search in PBEsol, and corrected for its size", "program": "VASP 6.6.1, with our DFT code for the band gap and the permittivities, and pydefect 0.10.1 for the correction"}, "notes": ["Charges from +1 to −1 were calculated, in a supercell of 60 atoms whose images lie 10.3 Å apart. There, at one mean-value k-point, away from Γ, VASP relaxed ten defect structures with PBEsol, and then, with r²SCAN, the best at each charge that the defect held. A relaxation stops, often at its first step in the second functional, once it is predicted to gain under 4 meV more in the first or 8 meV in the second, and that gain is counted. One that runs out of steps may have up to 50 meV left. The size correction (after Kumagai and Oba) uses a static permittivity of 8.1 to 12.0 by axis.", "Only the nearest neighbours are listed, so longer bonds may be left out.", "In such a compound of Cr, HSE06's gap may be too wide as well as too narrow, and the levels' depths err with it.", "The remaining notes are on the crystal's structure and ground state.", "In a chromate or an alkali metal's vanadate, the gap in r²SCAN can be too wide, as four were by 15 to 23% in our tests."], "caution": "Some of these results are doubtful; see the notes after them.", "structure": {"origin_choice": 2, "cell": {"a": 5.189, "c": 12.325}, "sites": [["Sr", "4a", 0, 0.25, 0.125], ["Cr", "4b", 0, 0.25, 0.625], ["O", "16f", 0.1067, 0.0101, 0.6995]], "relaxed_in": "r²SCAN", "starting_structure": "a calculated one from the Open Quantum Materials Database"}, "values": {"host_band_gap_eV": 3.85, "stable_charges": [1, 0], "further_charges_may_be_stable": true, "transition_levels": [{"charges": "+1/0", "above_valence_band_eV": 1.78, "below_conduction_band_eV": 2.07}]}, "ground_state": {"method": "r²SCAN", "program": "our DFT code", "energy_above_hull_meV_per_atom": 14, "magnetic_order": "none"}, "notes_on_the_results": {"notes": ["VASP then ran HSE06 on two of the defect's structures and on the perfect cell, with the atoms held. Those are the states that were stable in r²SCAN or might become so, and the hybrid hasn't tested any other charge. The valence-band top is the perfect cell's highest level, moved by r²SCAN's step from its k-point to the true top, and the gap of 3.8 eV is HSE06's by our DFT code.", "As the Fermi level rises through the gap, the defect's charge goes from +1 to 0. (+1/0) lies 1.78 eV above the valence-band top and 2.07 eV below the conduction-band bottom. No negative state was found to be stable in the gap.", "Counting from the valence-band top, the study from r²SCAN's energies, in the same gap, has (+1/0) at 2.15 eV.", "At a charge of +1, it has 1 Cr at 2.37 Å, 2 O at 2.73 to 2.82 Å and 2 Sr at 2.84 to 2.86 Å, where O had 1 Cr at 1.64 Å, 2 Sr at 2.61 Å and 2 O at 2.66 Å, and one Cr atom has moved 0.9 Å away from the defect's site. At a charge of 0, with one unpaired electron and 78% of the atoms' spin on one Cr, it has 1 Cr at 2.34 Å, 1 O at 2.80 Å and 2 Sr at 2.83 Å, where O had 1 Cr at 1.64 Å, 2 Sr at 2.61 Å and 1 O at 2.66 Å, and one Cr atom has moved 0.8 Å away from the defect's site.", "At a charge of −1 the extra electrons spread widely from each of the search's usual starting structures that settled in PBEsol, whose conduction band lies too low. So three distorted starting structures were relaxed again at a k-point where that band lies 0.12 eV higher. None gave a settled structure with those electrons localised in the gap. A DX centre isn't ruled out.", "The remaining notes are on the crystal's structure and ground state.", "The crystal lies 14 meV per atom above another structure of this formula, a measured one (COD 9014695) in space group P2_1/c."], "on_the_method": {"known_error": "Twenty donors' levels were 0.13 eV from measured ones on average, but the eight deeper than 0.1 eV were 0.3 off and the worst 1.2."}}, "run_times": {"this_property": ["Our DFT code, r²SCAN single point (12 atoms, 75 k-points): 6 s on 4 vCPUs (Intel Xeon 6975P-C).", "Our DFT code, HSE06 single point with band energies (12 atoms, 75 k-points, bands at 2 k-points): 30 s on 16 vCPUs (Intel Xeon).", "Our DFT code, r²SCAN single point with band energies (12 atoms, 128 k-points, bands at 4 k-points): 11 s on 4 vCPUs (Intel Xeon).", "Our DFT code, r²SCAN DFPT Γ-point phonons, permittivity and Born charges with their ground state (12 atoms, 128 k-points, further k-points of its own for the field's response): 23 s on 16 vCPUs (AMD EPYC).", "pydefect, finite-size charge corrections, 11 runs: 2 to 3 s each on 4 vCPUs (AMD EPYC), summing to 26 s.", "Its runs, timed or not, include those on the perfect crystal, and the semilocal search for the defect's structures."]}}